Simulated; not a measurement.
{"formula": "C7H6F2", "space_group": "P2_1/c", "property": "orbital make-up of the electronic states", "method": {"name": "r²SCAN+rVV10, with Löwdin's projections of the states", "program": "our DFT code", "known_error": "In our tests on 61 crystals, our DFT code and VASP agreed within 0.05 eV on a centre and 1 point on a share nine times in ten, but another choice of orbitals often changes a share by 10 to 60% of itself, and typically moves a centre by 0.1 eV, or by 0.3 for an early metal's d and 0.7 for a metal's p."}, "notes": ["Our DFT code projects the states on free atoms' orbitals, made orthogonal by Löwdin's method, and our own script averages over energy, so counts and shares are approximate.", "A shell's centre is the mean energy of the middle 80% of its filled states, over all its element's atoms, and its marks are the means around their 10% and 90% points. Its count includes its share of the bonds, so a formally empty shell has one too.", "What a shell has below the lowest energy that is counted, as in the 2s bands of N, O and F, is left out, so its count can be short.", "Energies are from the valence-band top, and states are counted down to −12 eV. A shell may have gaps between its marks, so its centre is a mean and needn't be a level. Weight in a distant band can pull a mark far out, and the centre too.", "The shares of the highest filled and the lowest empty state are means over any states that are degenerate with them. Those within 0.3 eV can differ, since a flatter band nearby can outweigh that state.", "The rest of the states lies in shells that aren't named, such as most elements' outer s, or in no orbital, as between the atoms.", "The remaining notes are on the crystal's structure and ground state.", "In a crystal of molecules, the gap in r²SCAN+rVV10 was typically 35 to 45% narrower than by G₀W₀ in our tests."], "structure": {"cell": {"a": 5.809, "b": 7.63, "c": 13.051, "beta": 102.72}, "sites": [["C", "4e", -0.0131, 0.0876, 0.1374], ["C", "4e", -0.0003, 0.0433, 0.2422], ["C", "4e", 0.1767, 0.1693, 0.1085], ["C", "4e", 0.1993, 0.084, 0.3184], ["C", "4e", 0.379, 0.2085, 0.1844], ["C", "4e", 0.3888, 0.168, 0.2892], ["C", "4e", 0.4033, 0.7236, 0.1284], ["H", "4e", 0.1468, 0.023, 0.7356], ["H", "4e", 0.1717, 0.5583, 0.4211], ["H", "4e", 0.1683, 0.2038, 0.0273], ["H", "4e", 0.2086, 0.0509, 0.4], ["H", "4e", 0.2683, 0.7065, 0.6588], ["H", "4e", 0.4731, 0.7265, 0.8377], ["F", "4e", 0.2971, 0.5828, 0.0706], ["F", "4e", 0.4764, 0.669, 0.5567]], "relaxed_in": "r²SCAN+rVV10", "starting_structure": "a measured one from the Crystallography Open Database"}, "values": {"filled_shells": {"C 2p": {"electrons_per_atom": 2.8, "centre_eV": -4.04, "lower_mark_eV": -8.7, "upper_mark_eV": -0.2}, "H 1s": {"electrons_per_atom": 0.7, "centre_eV": -4.96, "lower_mark_eV": -9.4, "upper_mark_eV": -2.0}, "F 2p": {"electrons_per_atom": 5.3, "centre_eV": -4.78, "lower_mark_eV": -8.2, "upper_mark_eV": -2.5}}, "shares_within_0.3_eV_of_the_valence_band_top_percent": {"C 2p": 97, "F 2p": 2, "the rest": 1}, "shares_within_0.3_eV_of_the_conduction_band_bottom_percent": {"C 2p": 89, "F 2p": 3, "H 1s": 1, "the rest": 7}, "shares_of_the_highest_filled_state_percent": {"C 2p": 98, "F 2p": 2}, "shares_of_the_lowest_empty_state_percent": {"C 2p": 88, "F 2p": 4, "H 1s": 1, "the rest": 7}}, "ground_state": {"method": "r²SCAN+rVV10", "program": "our DFT code", "energy_above_hull_meV_per_atom": 193, "magnetic_order": "none"}, "notes_on_the_results": {"notes": ["The remaining notes are on the crystal's structure and ground state.", "Its volume ends 7% smaller than in the measured structure from which it began. The calculation leaves out thermal and zero-point expansion."]}, "run_times": {"this_property": ["Our DFT code, r²SCAN+rVV10 single point with density of states (60 atoms, 60 k-points, 400-point k-mesh for the density of states): 63 s on 16 vCPUs (AMD EPYC)."]}}